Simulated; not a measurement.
{"formula": "TaRu5Ga4", "space_group": "P4/mmm", "property": "Bader charges", "method": {"name": "r²SCAN, with Bader's analysis of the density", "program": "our DFT code", "known_error": "In our tests on over 100 crystals, our DFT code's and VASP's mean charges of an element differed by 0.01 e in the median, and by about 0.3 e at most, in perchlorates, where our DFT code's match a calculation with all the electrons."}, "notes": ["Sites are numbered by element in the order of the structure's list, and are given only where an element's atoms differ by 0.05 e or more.", "A Bader charge is not an oxidation state: in a salt it's usually smaller, and in an alloy it also counts how the atoms share the space.", "Our own script averages the atoms' charges, and gives any maximum of the density on a bond between two like atoms of a non-metal or metalloid to those atoms.", "Electrons between the atoms, as in an electride, count as an atom's unless the density has a maximum there.", "The values leave out spin–orbit coupling."], "caution": "The crystal's structure or ground state is in some doubt; see the notes after the results.", "structure": {"cell": {"a": 3.062, "c": 14.918}, "sites": [["Ta", "1a", 0, 0, 0], ["Ru", "1d", 0.5, 0.5, 0.5], ["Ru", "2h", 0.5, 0.5, 0.1031], ["Ru", "2h", 0.5, 0.5, 0.3008], ["Ga", "2g", 0, 0, 0.2075], ["Ga", "2g", 0, 0, 0.4017]], "relaxed_in": "r²SCAN", "starting_structure": "a calculated one from the Alexandria database"}, "values": {"mean_charges_e": {"Ta": 1.41, "Ru": -0.71, "Ga": 0.53}, "charges_of_unlike_sites_e": {"Ru1": -0.58, "Ru2": -0.89, "Ru3": -0.59}, "mean_basin_volumes_Å3": {"Ta": 12.1, "Ru": 16.6, "Ga": 11.2}}, "ground_state": {"method": "r²SCAN", "program": "our DFT code", "energy_above_hull_meV_per_atom": 57, "magnetic_order": "ferromagnetic", "kind_of_order_is_decided_in_this_method": false}, "notes_on_the_results": {"notes": ["The remaining notes are on the crystal's structure and ground state.", "The magnetic order is undecided, since the lowest states are too close to rank with confidence. DFT often gives a metal weak moments that the real one lacks, so this one's may not be real."]}, "run_times": {"this_property": ["Our DFT code, r²SCAN single point with Bader charges (10 atoms, 676 k-points, spin-polarised): 42 s on 16 vCPUs (AMD EPYC)."]}}